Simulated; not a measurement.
{"formula": "Ca2FeGaO5", "space_group": "Pnma", "property": "orbital make-up of the electronic states", "method": {"name": "r²SCAN+U (U = 2.5 eV on Fe), with Löwdin's projections of the states", "program": "our DFT code", "known_error": "In our tests on eleven compounds of Cr to Ni, VASP's U, which acts on other orbitals than our DFT code's, gave the d states 1 to 9 points more of the valence edge, in one made the lowest empty state another band's, and moved the d states' centre up by up to 0.4 eV and the anion's p down by up to 0.6 in the five where those were compared, while another choice of orbitals often changes a share by 10 to 60% of itself."}, "notes": ["Our DFT code projects the states on free atoms' orbitals, made orthogonal by Löwdin's method, and our own script averages over energy, so counts and shares are approximate.", "A shell's centre is the mean energy of the middle 80% of its filled states, over all its element's atoms, and its marks are the means around their 10% and 90% points. Its count includes its share of the bonds, so a formally empty shell has one too.", "What a shell has below the lowest energy that is counted, as in the 2s bands of N, O and F, is left out, so its count can be short.", "Energies are from the valence-band top, and states are counted down to −12 eV, or −17 for Ga 4s. A shell may have gaps between its marks, so its centre is a mean and needn't be a level. Weight in a distant band can pull a mark far out, and the centre too.", "The U lowers the filled states of the shell that it acts on and raises the empty ones, so these figures depend on its size.", "The shares of the highest filled and the lowest empty state are means over any states that are degenerate with them. Those within 0.3 eV can differ, since a flatter band nearby can outweigh that state.", "The rest of the states lies in shells that aren't named, such as most elements' outer s, or in no orbital, as between the atoms. Most metals' empty p shells aren't projected on, so their neighbours' counts and shares take in part of that weight.", "The empty d shell of Ca is projected on for the shares, and not for the counts.", "The d shell of Ca is wide enough to take in part of the neighbours' states, so its weight in the filled states can be too high.", "The remaining notes are on the crystal's structure and ground state.", "In our tests on oxides, the gap in r²SCAN with a U missed measured ones by 0.5 eV on average, and was about as often too wide as too narrow.", "r²SCAN+U can choose the wrong magnetic order, or give one to a crystal that really has none."], "values": {"filled_shells": {"Fe 3d": {"electrons_per_atom": 5.7, "centre_eV": -5.9, "lower_mark_eV": -7.1, "upper_mark_eV": -1.9}, "Ga 4s": {"electrons_per_atom": 0.5, "centre_eV": -6.62, "lower_mark_eV": -7.4, "upper_mark_eV": -4.6}, "Ga 4p": {"electrons_per_atom": 0.8, "centre_eV": -4.31, "lower_mark_eV": -5.8, "upper_mark_eV": -2.7}, "O 2p": {"electrons_per_atom": 5.2, "centre_eV": -2.99, "lower_mark_eV": -5.6, "upper_mark_eV": -1.5}}, "shares_within_0.3_eV_of_the_valence_band_top_percent": {"O 2p": 77, "Fe 3d": 19, "the rest": 3}, "shares_within_0.3_eV_of_the_conduction_band_bottom_percent": {"Fe 3d": 87, "O 2p": 9, "Ca 3d": 2, "the rest": 1}, "shares_of_the_highest_filled_state_percent": {"O 2p": 79, "Fe 3d": 18, "the rest": 3}, "shares_of_the_lowest_empty_state_percent": {"Fe 3d": 86, "O 2p": 7, "Ca 3d": 2, "Ga 4p": 1, "the rest": 2}}, "structure": {"cell": {"a": 5.41, "b": 14.592, "c": 5.62}, "sites": [["Ca", "8d", 0.0225, 0.1087, 0.4745], ["Fe", "4a", 0, 0, 0], ["Ga", "4c", 0.0472, 0.25, 0.932], ["O", "4c", 0.3923, 0.25, 0.8697], ["O", "8d", 0.0331, 0.6427, 0.9227], ["O", "8d", 0.2338, 0.5166, 0.2667]], "relaxed_in": "r²SCAN+U (U = 2.5 eV on Fe)", "starting_structure": "a calculated one from the Materials Project"}, "ground_state": {"method": "r²SCAN+U", "program": "our DFT code", "energy_above_hull_meV_per_atom": 0, "magnetic_order": "antiferromagnetic"}, "run_times": {"this_property": ["Our DFT code, r²SCAN+U single point with density of states, 2 runs (36 atoms, 75 k-points, 400-point k-mesh for the density of states, spin-polarised): 4.7 to 5.7 min each on 16 vCPUs (AMD EPYC).", "Of these, the runs added for the analysis of the shells (methods run: r²SCAN+U) used 90 vCPU-minutes.", "Of these, the runs added for the analysis of the band edges (methods run: r²SCAN+U) used 75 vCPU-minutes.", "A calculation may also rest on runs that weren't added for it."]}}